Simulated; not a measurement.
{"formula": "RaSrP6", "space_group": "Cm", "property": "relaxed structure and formation energy", "method": {"name": "r²SCAN", "program": "dft", "known_error": "On compounds other than oxides and halides in our tests, it missed measured formation enthalpies by 0.06 eV per atom and volumes by 1.6% on average."}, "notes": ["A learned potential took the relaxation's first steps, and DFT finished it. No distortion of lower symmetry was looked for, except any that an order of spins or orbitals brings, so the crystal may be unstable against one.", "The values with spin–orbit coupling rest on a further run, with no atom moved. All the others leave it out.", "The hull is built from a list of measured and predicted phases of these elements, in the same method. Most of those were relaxed by a learned potential and then loosely by DFT, which in a few left the potential's cell as it was.", "A label such as P1 counts that element's sites, in the structure's order.", "The formation energy is relative to bcc Ra, fcc Sr (ferromagnetic in r²SCAN, unlike the real metal; the moments lower that metal by about 8 meV per Sr atom) and black P (measured enthalpies usually start from red P or else from white P, which lies higher).", "Our list of phases has no other structure of this formula, so none was compared.", "Nearly all the compounds of Ra from which the hull is built are copies of like elements' compounds, so a missing competing phase is likelier than usual.", "Radium has no stable isotope, so this crystal is radioactive."], "caution": "Some of these results are doubtful; see the notes after them.", "structure": {"cell": {"a": 9.65, "b": 7.433, "c": 5.941, "beta": 113.46}, "sites": [["Ra", "2a", 0, 0, 0], ["Sr", "2a", 0.323, 0, 0.6995], ["P", "2a", 0.6407, 0, 0.5357], ["P", "2a", 0.6811, 0, 0.1824], ["P", "4b", 0.0216, 0.2504, 0.5338], ["P", "4b", 0.304, 0.246, 0.1998]], "relaxed_in": "r²SCAN", "before_relaxation": {"source": "a guess, made by putting other elements into another crystal's structure, with its cell estimated from like compounds, by learned potentials and a fit to DFT's volumes", "space_group": "Cm", "cell": {"a": 9.766, "b": 7.435, "c": 5.946, "beta": 114.01}, "sites": [["Ra", "2a", 0, 0, 0], ["Sr", "2a", 0.3256, 0, 0.6929], ["P", "2a", 0.6359, 0, 0.5235], ["P", "2a", 0.6851, 0, 0.1803], ["P", "4b", 0.0252, 0.2499, 0.5295], ["P", "4b", 0.3057, 0.2466, 0.202]]}}, "values": {"formation_energy_eV_per_atom": -0.725, "energy_above_hull_meV_per_atom": 54, "cohesive_energy_eV_per_atom": 3.67, "band_gap_eV": 0.24, "gap_is_direct": false, "least_direct_gap_eV": 0.31, "density_g_per_cm3": 4.24, "volume_Å3_per_atom": 24.43, "magnetic_order": "none", "formation_energy_with_spin_orbit_eV_per_atom": -0.726, "band_gap_with_spin_orbit_eV": 0.24, "least_direct_gap_with_spin_orbit_eV": 0.31, "dimensions_of_bonding": 3, "is_polar": true, "nearest_neighbours_Å": {"P–P": 2.18, "Sr–P": 3.1, "Ra–P": 3.22}, "neighbours": {"Ra": "10 P at 3.22 to 3.65 Å [2 more P at 4.07 Å]", "Sr": "10 P at 3.10 to 3.57 Å [2 more P at 4.06 Å]", "P1": "3 P (2 at 2.18 and 1 at 2.28 Å) and 1 Ra at 3.47 Å", "P2": "3 P (2 at 2.21 and 1 at 2.28 Å) and 1 Sr at 3.50 Å", "P3": "2 P at 2.18 and 2.24 Å (107° apart), 2 Sr at 3.10 and 3.26 Å and 2 Ra at 3.41 and 3.61 Å", "P4": "2 P at 2.21 and 2.24 Å (109° apart), 2 Ra at 3.22 and 3.25 Å and 2 Sr at 3.43 and 3.56 Å"}, "lowest_mixture_of_other_formulas": [{"formula": "RaP3", "space_group": "C2/m", "share_of_atoms": 0.5, "formation_energy_eV_per_atom": -0.773, "structure_is_by_analogy": true}, {"formula": "SrP3", "space_group": "C2/m", "share_of_atoms": 0.5, "formation_energy_eV_per_atom": -0.784, "structure_is_from": "the Materials Project"}], "energy_above_that_mixture_meV_per_atom": 54}, "notes_on_the_results": {"notes": ["With a gap as narrow as this crystal's, r²SCAN can put the wrong valley lowest, as it does in Ge.", "Through its 10 P, Ra shares faces with 2 Sr, edges with 2 Ra and 5 Sr, and corners with 4 Ra. Through its 10 P, Sr shares faces with 2 Ra, edges with 5 Ra and 2 Sr, and corners with 4 Sr.", "The relaxed crystal is itself among the listed phases, one built by analogy with a form of BaSrP₆.", "No moments survive from a start with parallel spins.", "The band gap is indirect, from Γ to the zone-boundary point k = (0, 0, 0.5). The least direct gap lies at the zone-boundary point k = (0, 0, 0.5). Here k is in the reciprocal axes of the conventional cell.", "Spin–orbit coupling changes the gap by at most a third, and on average narrows the direct gaps by under a third of the least one, so the bands are taken not to be inverted by it.", "In r²SCAN, a gap as narrow as this crystal's is often half the real one, or less."]}, "run_times": {"relaxation_and_ground_state": ["The learned potential PET-MAD, first guess at the structure, which DFT may not use (8 atoms): 10 s on 4 vCPUs (AMD EPYC).", "r²SCAN single point, 5 runs (8 atoms): from 14 s (75 k-points, light settings) to 43 s (48 k-points, spin-polarised) on 4 vCPUs (Intel Xeon), summing to 2.4 min.", "r²SCAN relaxation (8 atoms, 105 k-points, 7 steps): 31 s on 16 vCPUs (Intel Xeon).", "r²SCAN single point with band energies (8 atoms, 147 k-points, bands at 196 k-points): 21 s on 16 vCPUs (Intel Xeon).", "r²SCAN single point with band energies (8 atoms, 147 k-points, bands at 10 k-points): 29 s on 4 vCPUs (Intel Xeon).", "r²SCAN+SOC single point with band energies, 2 runs (8 atoms, 75 k-points): 17 s (bands at 12 k-points) and 1.9 min (with a search for the band edges over many further k-points) on 16 vCPUs (Intel Xeon).", "Together these used 62 vCPU-minutes."]}}